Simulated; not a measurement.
{"material": "amorphous SiO₂/largely crystalline HfO₂ with an oxide layer of 50% Ce and 50% Ga", "family": "dipole layers between amorphous silica and largely crystalline hafnia", "design": {"dopant": "Ce", "codopant": "Ga", "share": 50}, "added_cations_1e14_per_cm2": {"Ce": 3.63, "Ga": 3.63}, "method": "Learned potentials made this structure. NEP89 quenched the two films, and PET-MAD relaxed them, and then, with every mass set to 25 u, melted the middle of the stack at 5000 K, held it at 3200 K for 4.5 ps, cooled it to 1400 K in 9 ps and then to 100 K, and relaxed it. r²SCAN at 500 eV (PAW, Γ point, dipole correction) then relaxed it for up to 12 steps, towards 0.12 eV/Å. Atoms tagged 0 stayed where the potentials put them, and those tagged 2 moved as one body. The undoped stacks' and crystalline oxides' values were calculated beforehand in the DFT code, with the same PAW files. A threshold shift is the vacuum step of a blank, which is the same stack with a layer of HfO₂, less this stack's.", "check_against_measurements": "This method missed its check: for six elements, differences between mean shifts were 0.32 V off, where 0.25 was allowed and predicting no change gives 0.44. That supports a large change's direction, and not its size. The other quantities are unchecked. No measured shift was compared for Ce. No measured shift was compared for Ga.", "limits": "There is no silicon channel, gate metal or fixed charge, and the layer was put at the interface by hand. The potentials have no explicit long-range electrostatics. PET-MAD's energies favour large dipoles more than r²SCAN's do, so it probably exaggerates differences between layers. The slab's free faces can set its gap. The melt's height is fixed by an assumed volume for each oxide, which the added thickness mostly repeats.", "note": "This is one small glass. Its step scatters from glass to glass by 0.6 to 1.2 V, depending on the layer, so only the mean of many is a prediction. A state's shares are as the DFT code divides it among the atoms, and another division would give other shares.", "zero_of_the_shifts": "The blank only adds HfO₂ to HfO₂, which should shift nothing, yet its vacuum step lies 0.26 ± 0.05 V from that of the stack with no layer, for an unknown cause. So the zero of these shifts is unsure by about that much, and those from the blank were mostly more negative than the measured ones. This layer's mean shift is negative from the blank and positive from the stack with no layer, so the calculation doesn't show which way it moves a threshold.", "threshold_shift_of_all_cells_V": {"mean": -0.253, "standard_error": 0.059, "cells": 126, "mean_from_the_stack_with_no_layer": 0.024}, "r2SCAN": {"vacuum_step_hafnia_less_silica_eV": -1.047, "slab_gap_eV": 0.762, "highest_filled_state_shares": {"O": 0.95, "Si": 0.0, "Hf": 0.05, "Ce": 0.0, "Ga": 0.0}, "lowest_empty_state_shares": {"O": 0.03, "Si": 0.0, "Hf": 0.0, "Ce": 0.96, "Ga": 0.0}, "threshold_shift_V": -0.897, "largest_force_left_eV_per_angstrom": 0.098, "dopants": {"Ce": {"effective_coordination_number": 5.1, "oxygen_bond_angstrom": 2.24, "share_of_its_oxygens_on_Si": 0.5, "share_of_its_oxygens_on_Hf": 0.5}, "Ga": {"effective_coordination_number": 4.17, "oxygen_bond_angstrom": 1.862, "share_of_its_oxygens_on_Si": 0.35, "share_of_its_oxygens_on_Hf": 0.71}}, "Si_O_Si_bridges": 40, "oxygens_on_one_Si": 16, "O_O_bonds": 0}, "structure_from_the_learned_potentials": {"cell_angstrom": [10.5, 10.5, 29.0], "elements": "O O O O O Si Si O Si Si Si Si O O O O O O Si O O O Si O Si Si O Si Si O O O O O O Si O O O O Si O O O O Si Si Si O O O Si Si Si O O O O O O O Si O O O Si O O Si Si O O Hf Hf O Hf Hf O Hf O O O O O Hf O O O O Hf O O Hf Hf Hf Hf Hf O Hf O O Hf Hf O O O O O O O O Hf O O Hf O Hf O O O O O Hf O O Hf O O O O O Hf O O O O Hf O Hf O O O Hf O O Ce O O O Ga Ce O Ga O O O Ga O O O O O Ce Ga O Ce", "tags": "1110001010101101001111000100110001011100111010110101001111011100011100002121211222111211111221211111222121112222222222212111111221222111211212221111111111111111111111", "positions_angstrom": [[7.451, 0.524, 10.217], [1.275, 7.789, 9.958], [6.483, 3.642, 15.541], [3.056, 2.138, 5.469], [9.836, 2.84, 7.762], [6.588, 8.017, 8.719], [0.152, 5.677, 12.951], [6.633, 6.939, 7.515], [2.77, 8.23, 9.495], [5.746, 5.693, 7.027], [6.684, 3.563, 11.246], [9.728, 3.36, 6.208], [9.482, 9.55, 10.692], [3.567, 4.048, 15.063], [7.892, 8.933, 8.564], [1.784, 0.476, 12.0], [4.562, 0.267, 6.636], [6.863, 2.815, 7.702], [6.678, 6.784, 11.687], [2.616, 2.963, 11.433], [5.526, 7.68, 12.467], [6.548, 7.277, 10.138], [1.737, 2.535, 6.303], [1.404, 1.349, 7.379], [3.181, 6.99, 6.882], [0.989, 6.185, 10.148], [0.522, 5.616, 8.711], [4.098, 9.515, 7.503], [7.298, 2.389, 16.096], [1.135, 9.516, 14.169], [2.936, 9.624, 8.655], [5.341, 8.984, 8.392], [10.031, 4.957, 6.333], [0.182, 2.618, 12.147], [1.696, 6.51, 6.481], [1.359, 1.897, 11.317], [5.204, 10.25, 11.434], [3.675, 8.231, 10.793], [3.284, 7.019, 8.517], [5.412, 4.876, 8.388], [2.352, 10.404, 13.454], [0.743, 1.662, 9.826], [8.281, 3.475, 11.203], [1.871, 3.975, 7.071], [6.43, 5.14, 11.69], [6.883, 3.196, 6.107], [2.682, 4.514, 11.939], [4.057, 5.37, 14.328], [3.531, 8.483, 6.38], [1.553, 4.884, 13.045], [0.426, 2.668, 5.347], [4.517, 8.866, 11.987], [5.512, 3.273, 8.502], [0.095, 1.511, 8.334], [10.398, 6.02, 11.36], [8.077, 7.284, 12.346], [2.347, 5.428, 10.636], [0.296, 7.112, 13.739], [6.562, 4.777, 5.978], [6.486, 2.114, 12.197], [7.359, 10.158, 12.781], [8.601, 10.103, 9.436], [9.449, 0.382, 8.237], [4.343, 6.039, 6.302], [8.344, 2.953, 5.5], [6.6, 0.538, 11.615], [5.673, 3.047, 10.079], [3.506, 9.29, 13.159], [0.892, 5.282, 7.173], [4.426, 1.811, 6.26], [4.299, 2.592, 7.683], [5.72, 2.302, 5.412], [7.172, 1.673, 23.223], [4.518, 7.673, 16.19], [1.92, 0.529, 23.642], [2.764, 2.418, 15.82], [3.672, 1.68, 23.223], [5.223, 9.496, 20.006], [0.089, 8.035, 19.391], [1.917, 5.783, 23.65], [0.169, 2.933, 21.644], [8.92, 8.223, 23.592], [5.539, 6.792, 19.939], [8.59, 5.958, 16.138], [3.582, 2.631, 19.438], [5.424, 0.529, 23.646], [8.538, 9.016, 15.14], [7.277, 1.13, 15.087], [3.988, 1.026, 17.502], [7.005, 2.949, 19.45], [9.269, 9.464, 20.052], [0.167, 5.458, 21.836], [3.667, 6.933, 23.22], [2.496, 10.119, 17.798], [8.92, 9.59, 22.114], [7.24, 5.938, 19.544], [2.043, 5.298, 18.044], [5.461, 4.138, 20.065], [8.368, 7.883, 16.937], [2.033, 4.013, 19.933], [8.917, 5.781, 23.653], [0.169, 1.676, 23.223], [5.421, 9.594, 22.117], [6.897, 1.853, 17.592], [5.419, 5.785, 23.65], [1.985, 9.127, 19.544], [2.508, 8.588, 16.347], [7.433, 9.674, 17.835], [7.172, 0.208, 21.825], [5.419, 2.971, 23.597], [8.92, 2.968, 23.606], [1.919, 9.597, 22.114], [1.916, 8.224, 23.586], [0.169, 8.184, 21.633], [7.17, 6.93, 23.222], [0.169, 0.211, 21.828], [8.919, 4.34, 22.131], [7.179, 2.931, 21.644], [5.416, 8.225, 23.592], [8.887, 2.826, 15.897], [3.67, 8.185, 21.634], [1.083, 6.014, 16.265], [10.149, 4.534, 15.943], [4.335, 9.021, 17.861], [10.218, 8.71, 17.485], [5.631, 0.084, 18.347], [2.037, 1.354, 19.288], [7.174, 8.18, 21.636], [3.668, 5.457, 21.837], [0.202, 4.169, 17.868], [3.673, 0.211, 21.83], [5.42, 4.345, 22.128], [1.921, 2.97, 23.598], [1.61, 0.739, 16.464], [8.597, 4.334, 20.051], [7.012, 4.597, 18.067], [0.168, 6.932, 23.22], [1.425, 6.568, 19.402], [3.995, 7.816, 19.552], [8.918, 0.524, 23.644], [8.762, 7.053, 18.876], [7.171, 5.457, 21.836], [1.917, 4.344, 22.126], [3.671, 2.933, 21.641], [5.411, 1.604, 19.662], [9.47, 8.913, 12.728], [3.126, 3.535, 17.672], [8.577, 1.669, 19.786], [9.963, 0.992, 17.799], [6.752, 5.317, 16.312], [10.138, 0.528, 15.725], [6.444, 7.103, 17.13], [8.709, 0.11, 18.803], [5.405, 5.982, 15.076], [3.22, 6.768, 14.657], [0.936, 3.024, 15.41], [1.557, 7.563, 15.116], [2.984, 1.137, 14.273], [9.677, 0.68, 13.638], [9.618, 4.748, 13.795], [3.669, 6.523, 17.854], [4.031, 4.984, 12.722], [0.13, 2.614, 19.375], [6.942, 9.903, 14.621], [5.509, 9.141, 15.336], [8.894, 2.636, 13.118]]}, "structure_after_r2SCAN": {"cell_angstrom": [10.5, 10.5, 29.0], "elements": "O O O O O Si Si O Si Si Si Si O O O O O O Si O O O Si O Si Si O Si Si O O O O O O Si O O O O Si O O O O Si Si Si O O O Si Si Si O O O O O O O Si O O O Si O O Si Si O O Hf Hf O Hf Hf O Hf O O O O O Hf O O O O Hf O O Hf Hf Hf Hf Hf O Hf O O Hf Hf O O O O O O O O Hf O O Hf O Hf O O O O O Hf O O Hf O O O O O Hf O O O O Hf O Hf O O O Hf O O Ce O O O Ga Ce O Ga O O O Ga O O O O O Ce Ga O Ce", "tags": "1110001010101101001111000100110001011100111010110101001111011100011100002121211222111211111221211111222121112222222222212111111221222111211212221111111111111111111111", "positions_angstrom": [[7.412, 0.508, 10.184], [1.28, 7.781, 9.981], [6.623, 3.536, 15.248], [3.056, 2.138, 5.469], [9.836, 2.84, 7.762], [6.588, 8.017, 8.719], [0.138, 5.582, 12.889], [6.633, 6.939, 7.515], [2.768, 8.226, 9.488], [5.746, 5.693, 7.027], [6.666, 3.514, 11.23], [9.728, 3.36, 6.208], [9.473, 9.564, 10.66], [3.66, 3.86, 14.932], [7.892, 8.933, 8.564], [1.816, 0.391, 11.861], [4.562, 0.267, 6.636], [6.863, 2.815, 7.702], [6.675, 6.74, 11.666], [2.624, 2.91, 11.356], [5.531, 7.64, 12.456], [6.548, 7.26, 10.129], [1.737, 2.535, 6.303], [1.404, 1.349, 7.379], [3.181, 6.99, 6.882], [0.998, 6.173, 10.133], [0.522, 5.616, 8.711], [4.098, 9.515, 7.503], [7.292, 2.251, 15.922], [1.016, 9.507, 13.983], [2.936, 9.624, 8.655], [5.341, 8.984, 8.392], [10.031, 4.957, 6.333], [0.213, 2.534, 12.154], [1.696, 6.51, 6.481], [1.375, 1.846, 11.278], [5.146, 10.224, 11.43], [3.7, 8.172, 10.761], [3.284, 7.019, 8.517], [5.412, 4.876, 8.388], [2.304, 10.323, 13.34], [0.722, 1.657, 9.811], [8.264, 3.398, 11.14], [1.871, 3.975, 7.071], [6.451, 5.092, 11.682], [6.883, 3.196, 6.107], [2.679, 4.454, 11.859], [4.067, 5.221, 14.227], [3.531, 8.483, 6.38], [1.553, 4.813, 12.973], [0.426, 2.668, 5.347], [4.501, 8.812, 11.972], [5.512, 3.273, 8.502], [0.095, 1.511, 8.334], [10.387, 5.964, 11.315], [8.084, 7.221, 12.314], [2.352, 5.399, 10.583], [0.278, 7.021, 13.675], [6.562, 4.777, 5.978], [6.47, 2.06, 12.172], [7.324, 10.041, 12.681], [8.586, 10.114, 9.414], [9.449, 0.382, 8.237], [4.343, 6.039, 6.302], [8.344, 2.953, 5.5], [6.561, 0.487, 11.582], [5.64, 3.024, 10.076], [3.45, 9.176, 13.13], [0.892, 5.282, 7.173], [4.426, 1.811, 6.26], [4.299, 2.592, 7.683], [5.72, 2.302, 5.412], [6.978, 1.494, 23.013], [4.434, 7.532, 16.075], [1.725, 0.351, 23.433], [2.743, 2.294, 15.712], [3.477, 1.501, 23.013], [5.059, 9.302, 19.807], [-0.002, 7.873, 19.247], [1.722, 5.604, 23.441], [-0.025, 2.754, 21.434], [8.725, 8.044, 23.382], [5.303, 6.573, 19.766], [8.522, 5.836, 15.987], [3.54, 2.498, 19.292], [5.23, 0.35, 23.436], [8.509, 8.885, 15.002], [7.265, 0.993, 14.92], [3.865, 0.867, 17.302], [6.858, 2.808, 19.244], [9.128, 9.28, 19.843], [-0.028, 5.279, 21.626], [3.473, 6.754, 23.011], [2.341, 10.018, 17.652], [8.726, 9.412, 21.904], [7.056, 5.843, 19.32], [1.974, 5.13, 17.944], [5.207, 3.899, 19.827], [8.293, 7.725, 16.811], [1.889, 3.869, 19.748], [8.723, 5.602, 23.444], [-0.026, 1.497, 23.014], [5.226, 9.415, 21.908], [6.789, 1.74, 17.38], [5.225, 5.606, 23.44], [1.761, 9.086, 19.409], [2.4, 8.48, 16.148], [7.346, 9.544, 17.642], [6.978, 0.029, 21.616], [5.224, 2.792, 23.388], [8.726, 2.789, 23.396], [1.724, 9.418, 21.904], [1.722, 8.045, 23.376], [-0.026, 8.005, 21.424], [6.976, 6.751, 23.013], [-0.026, 0.032, 21.618], [8.725, 4.161, 21.921], [6.984, 2.752, 21.435], [5.221, 8.047, 23.382], [8.918, 2.603, 15.814], [3.476, 8.006, 21.424], [1.006, 5.86, 16.194], [10.09, 4.391, 15.864], [4.133, 8.85, 17.717], [10.154, 8.531, 17.307], [5.493, -0.14, 18.149], [1.932, 1.238, 19.084], [6.98, 8.001, 21.426], [3.474, 5.278, 21.628], [0.079, 4.091, 17.796], [3.478, 0.032, 21.62], [5.225, 4.166, 21.918], [1.727, 2.792, 23.388], [1.494, 0.629, 16.266], [8.374, 4.214, 19.844], [6.832, 4.449, 17.874], [-0.027, 6.753, 23.01], [1.584, 6.552, 19.293], [3.756, 7.597, 19.375], [8.724, 0.346, 23.434], [8.687, 6.882, 18.717], [6.977, 5.278, 21.627], [1.722, 4.165, 21.917], [3.477, 2.754, 21.431], [5.309, 1.392, 19.439], [9.492, 8.852, 12.659], [3.053, 3.41, 17.535], [8.454, 1.55, 19.577], [9.95, 0.742, 17.71], [6.706, 5.179, 16.142], [10.038, 0.29, 15.623], [6.38, 6.95, 17.09], [8.574, -0.02, 18.654], [5.406, 5.881, 14.94], [3.179, 6.579, 14.576], [0.96, 3.02, 15.328], [1.503, 7.319, 15.074], [2.95, 1.048, 14.144], [9.585, 0.582, 13.522], [9.601, 4.648, 13.713], [3.592, 6.329, 17.604], [4.044, 4.899, 12.614], [0.048, 2.43, 19.204], [6.894, 9.761, 14.509], [5.491, 9.054, 15.33], [8.874, 2.545, 13.043]]}, "run_times": ["melt and quench of 2 cells with the learned potential PET-MAD, 64 runs (166 atoms): 2,570 to 5,156 s each on 4 vCPUs (AMD EPYC, Intel Xeon).", "r²SCAN relaxation, 128 runs (166 atoms): 388 to 4,850 s each on 16 vCPUs (AMD EPYC, Intel Xeon).", "HSE06 single point, 4 runs (166 atoms): 879 to 1,239 s each on 16 vCPUs (AMD EPYC, Intel Xeon)."]}